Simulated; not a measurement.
{"formula": "LaAgAsF", "space_group": "P4/nmm", "property": "relaxed structure and formation energy", "method": {"name": "r²SCAN", "program": "dft", "known_error": "On compounds other than oxides and halides in our tests, it missed measured formation enthalpies by 0.06 eV per atom and volumes by 1.6% on average. Its competing phases and elements may have used any of our builds. Put on one zero, their energies agreed within 0.13 meV per atom in nine of ten, but about one magnetic run in fifty ended in another state."}, "notes": ["A learned potential took the relaxation's first steps, and DFT finished it. No distortion of lower symmetry was looked for, except any that an order of spins or orbitals brings, so the crystal may be unstable against one.", "The hull is built from a list of measured and predicted phases of these elements, in the same method. Most of those were relaxed by a learned potential and then loosely by DFT, which in a few left the potential's cell as it was.", "In our tests the cohesive energies of 22 transition metals missed by 0.4 eV per atom on average, and a compound carries its elements' errors in proportion.", "The formation energy is relative to double hcp La, fcc Ag, black As (not its usual form) and F₂ molecules.", "Our list of phases has no other structure of this formula, so none was compared.", "r²SCAN puts Cu's and Ag's filled d levels too high, so such a compound's gap is typically 0.6 to 1.1 eV too narrow, and can close."], "caution": "Some of these results are doubtful; see the notes after them.", "values": {"formation_energy_eV_per_atom": -2.114, "energy_above_hull_meV_per_atom": 15, "cohesive_energy_eV_per_atom": 4.75, "band_gap_eV": 0.28, "gap_is_direct": false, "least_direct_gap_eV": 0.37, "density_g_per_cm3": 7.37, "volume_Å3_per_atom": 19.19, "magnetic_order": "none", "dimensions_of_bonding": 3, "is_polar": false, "nearest_neighbours_Å": {"La–F": 2.6, "Ag–As": 2.75}, "neighbours": {"La": "4 F at 2.60 Å, 4 As at 3.12 Å and 4 Ag at 3.60 Å", "Ag": "4 As at 2.75 Å, 4 Ag at 2.91 Å and 4 La at 3.60 Å [AgAs₄ tetrahedron, angles 97 to 116°]", "As": "4 Ag at 2.75 Å and 4 La at 3.12 Å", "F": "4 La at 2.60 Å"}, "lowest_mixture_of_other_formulas": [{"formula": "LaF3", "space_group": "P-3c1", "share_of_atoms": 0.333, "formation_energy_eV_per_atom": -4.508, "structure_is_from": "the Materials Project"}, {"formula": "LaAgAs2", "space_group": "Pbcm", "share_of_atoms": 0.333, "formation_energy_eV_per_atom": -0.96, "structure_is_from": "the Materials Project"}, {"formula": "LaAs", "space_group": "Fm-3m", "share_of_atoms": 0.167, "formation_energy_eV_per_atom": -1.838, "structure_is_from": "the Materials Project"}, {"formula": "Ag", "share_of_atoms": 0.167}], "energy_above_that_mixture_meV_per_atom": 15}, "structure": {"origin_choice": 2, "cell": {"a": 4.114, "c": 9.073}, "sites": [["La", "2c", 0.25, 0.25, 0.3253], ["Ag", "2a", 0.75, 0.25, 0], ["As", "2c", 0.25, 0.25, 0.7982], ["F", "2b", 0.75, 0.25, 0.5]], "relaxed_in": "r²SCAN", "before_relaxation": {"source": "a calculated one from the Alexandria database", "space_group": "P4/nmm", "origin_choice": 2, "cell": {"a": 4.144, "c": 9.069}, "sites": [["La", "2c", 0.25, 0.25, 0.3237], ["Ag", "2a", 0.75, 0.25, 0], ["As", "2c", 0.25, 0.25, 0.7975], ["F", "2b", 0.75, 0.25, 0.5]]}}, "notes_on_the_results": {"notes": ["With a gap as narrow as this crystal's, r²SCAN can put the wrong valley lowest, as it does in Ge.", "Through its 4 As and 4 F, La shares faces with 4 La, edges with 4 La and 4 Ag, and corners with 4 La and 8 Ag. Through its 4 As, Ag shares edges with 4 La and 4 Ag, and corners with 8 La and 4 Ag (Ag–As–Ag 97°).", "No moments survive from a start with parallel spins.", "The band gap is indirect, from Γ to Z. The least direct gap lies at Z."]}, "run_times": {"relaxation_and_ground_state": ["The learned potential PET-MAD, first guess at the structure, which DFT may not use (8 atoms): 12 s on 4 vCPUs (AMD EPYC).", "r²SCAN single point, 4 runs (8 atoms): from 5 s (72 k-points, light settings) to 13 s (64 k-points, spin-polarised) on 4 vCPUs (AMD EPYC), summing to 37 s.", "r²SCAN relaxation (8 atoms, 128 k-points, 5 steps): 13 s on 4 vCPUs (AMD EPYC).", "r²SCAN single point with band energies, 3 runs (8 atoms, 144 k-points): from 9 s (bands at 8 k-points) to 17 s (bands at 102 k-points) on 4 vCPUs (AMD EPYC), summing to 37 s.", "Together these used 6.6 vCPU-minutes."]}}